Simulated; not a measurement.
{"formula": "Na2BiSbSe4", "space_group": "I-4m2", "property": "electric field gradients and quadrupole couplings", "method": {"name": "r²SCAN+rVV10", "program": "dft", "known_error": "In our tests on 74 crystals, 83 quadrupole couplings of various elements lay typically 10% from the measured ones, and within 25% four times in five, though small ones can be far off."}, "notes": ["The gradients are for atoms at rest. Vzz is the tensor's principal value of largest size. A coupling is the size of eQVzz/h, for the isotope's tabulated quadrupole moment Q (Stone, IAEA, INDC(NDS)-0833, 2021, and for Bi arXiv:2503.19488). A site's number counts its element's sites in the structure's order. The gradients are calculated with harder PAW data than usual, which can change the gradients at elements other than Bi by about a tenth.", "Spin–orbit coupling is left out, which can move the gradients at and beside Bi and Sb. In our tests it moved some heavy elements' by next to nothing, and Bi's in Bi₂Se₃ by over half.", "The remaining notes are on the crystal's structure and ground state.", "Without spin–orbit coupling, the gap in r²SCAN+rVV10 of a compound of Pb, Bi or Po can be far wider than the real one, as it is in PbTe and Bi₂Te₃.", "With spin–orbit coupling a gap in r²SCAN+rVV10 is usually too narrow, so it needn't be nearer the real one than the gap without."], "caution": "Some of these results are doubtful; see the notes after them.", "structure": {"cell": {"a": 5.815, "c": 11.959}, "sites": [["Na", "2a", 0, 0, 0], ["Na", "2c", 0, 0.5, 0.25], ["Bi", "2b", 0, 0, 0.5], ["Sb", "2d", 0, 0.5, 0.75], ["Se", "4e", 0, 0, 0.2549], ["Se", "4f", 0, 0.5, 0.5114]], "relaxed_in": "r²SCAN+rVV10", "starting_structure": "a calculated one from the Alexandria database"}, "values": {"sites": {"Na1": {"Vzz_1e21_V_per_m2": 0.67, "asymmetry": 0.0, "isotope": "23Na", "quadrupole_coupling_size_MHz": 1.69, "highest_NQR_line_MHz": 0.846}, "Na2": {"Vzz_1e21_V_per_m2": 0.94, "asymmetry": 0.0, "isotope": "23Na", "quadrupole_coupling_size_MHz": 2.36, "highest_NQR_line_MHz": 1.18}, "Bi": {"Vzz_1e21_V_per_m2": -5.54, "asymmetry": 0.0, "Vzz_axis": "along c (towards a neighbouring Se)", "isotope": "209Bi", "quadrupole_coupling_size_MHz": 56.5, "highest_NQR_line_MHz": 9.42}, "Sb": {"Vzz_1e21_V_per_m2": 0.083, "asymmetry": 0.0, "isotope": "121Sb", "quadrupole_coupling_size_MHz": 1.09, "highest_NQR_line_MHz": 0.327}, "Se1": {"Vzz_1e21_V_per_m2": 28.7, "asymmetry": 0.79}, "Se2": {"Vzz_1e21_V_per_m2": -24.1, "asymmetry": 0.81}}}, "ground_state": {"method": "r²SCAN+rVV10", "program": "dft", "energy_above_hull_meV_per_atom": 36, "magnetic_order": "none"}, "notes_on_the_results": {"notes": ["By Löwdin's projections, Bi's p orbital along the axis of Vzz holds 0.78 electrons, and the two across it 0.76 each on average. These counts move charge from anions to cations, so they compare only between sites with like neighbours, and to about 0.03 electron. In our tests an imbalance of under 0.2 electron followed the gradient poorly.", "Where the asymmetry is near 1, Vzz's sign and axis say little."]}, "run_times": {"this_property": ["r²SCAN+rVV10 single point with electric field gradients (8 atoms, 200 k-points, 800 eV cutoff): 65 s on 4 vCPUs (Intel Xeon).", "r²SCAN+rVV10 single point (8 atoms, 200 k-points): 23 s on 4 vCPUs (Intel Xeon).", "Together these used 5.9 vCPU-minutes."]}}